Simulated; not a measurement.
{"step": "HCOO* → HCO* + O*", "face": "Ir(211)", "about": "Part of a network of reactions for the thermal atomic layer deposition of Ir on itself. The slab was cut from the crystal at rev-vdW-DF2's lattice (a = 3.859 Å), and is 8.5 Å thick, with its lowest 50% of atoms held. It has (111) terraces three atoms wide, between (100) steps. In rev-vdW-DF2's tests of this slab with Cl, CO and an adatom, a finer k-mesh than the energies' moved an energy of adsorption by up to 0.008 eV (0.4%), a wider cell (where the site was the same) by 0.009 eV (0.5%), and more held layers by 0.02 eV (1.2%), where the percentages are of those energies' mean size.", "method": "Plane-wave PAW DFT in our DFT code. rev-vdW-DF2 made the structures and vibrations, from starts that learned potentials proposed, and r²SCAN+rVV10, optB88-vdW and RPBE are single points on those structures. optB88-vdW is close kin to rev-vdW-DF2, so their agreement shows little, and RPBE has no dispersion, so it binds large fragments too weakly. A star marks what is adsorbed. Each fragment is alone in its cell on a clean face, where a film that grows is crowded and rough. Energies are electronic, with no zero-point energy unless they say so. The slab is Ir72, with its lowest 36 atoms held, in a cell of 1.09 nm² by 25 Å, with a dipole correction. Its k-mesh is 2×2 shifted for structures and 3×3 shifted for energies, which are extrapolated from a Gaussian smearing of 0.2 eV. Each energy had a search for lower electronic states. rev-vdW-DF2's also tested for a magnet, and the other methods have spin only where it found one. Wavenumbers are with the slab held still, so by the reduced mass the stretch of a bond to one of its atoms is too low, by up to about half where that atom is much the lighter. Reactants and products are each at their lowest found, and apart, from runs that aren't among those timed here. Atoms count as bonded within 1.22 times the sum of their covalent radii plus 0.1 Å, and hollows of different stacking aren't told apart.", "search": "The learned potential PET-MAD began 18 scans and 40 guesses with the bonds half made, and refined the lowest, which it also tried at 24 other places. Another learned potential climbed from 32 copies of the lowest tops. DFT tried 1 of the lowest paths, and a lower one may exist. Moves between sites and conformers are taken to be faster than the step. One calculator jumped between all these structures, which is the likely cause of any warning on its trajectory's energy.", "known_errors": ["Against 15 barriers of small molecules on Ru, Rh, Ir and NiAl, derived from measurements (three are those of functionals that match molecular beams, one of them RPBE), the mean absolute error was 0.41 eV (46% of the mean size) in rev-vdW-DF2, 0.50 (55%) in r²SCAN+rVV10, 0.35 (39%) in optB88-vdW and 0.16 (18%) in RPBE. On average rev-vdW-DF2 put the 7 from the gas 0.56 eV (77%) too low, the 5 splittings on the surface 0.29 eV (31%) too low and the 3 recombinations 0.28 eV (22%) too high. In rev-vdW-DF2, 29 differences between them of over 0.2 eV (0.87 on average) were 58% off, and 86% had the right sign. So rev-vdW-DF2 missed our pass mark (0.2 eV and 25%, with differences under 50% off and 85% right in sign). RPBE met it. Trends between faces are barely tested. No measured case had a halogen, a precursor or a large ligand, or was on Mo or a silicide.", "A random 162 steps were searched again on PET-MAD alone, about three times as hard and from another seed. In rev-vdW-DF2 its top was over 0.1 eV lower (about 14% of a typical barrier) in 24, and that much higher in 11. Only 10 of the lower ones were converged saddles that lead to the products, and those were at most 0.5 eV lower.", "As a test of the program alone, VASP made r²SCAN+rVV10 single points on the same structures for 1099 steps of smaller fragments without spin. Its barriers differed from our DFT code's by a mean 0.004 eV (0.6% of their mean size), and by at most 0.03."], "outcome": "The top is a saddle that was converged on DFT's forces, with a negative curvature along its mode. DFT relaxations from its two sides gave the structures before and after it. Those could stop at 0.05 eV/Å, so either may be a shelf and no true minimum.", "top_above_the_reactants_eV": {"rev-vdW-DF2": 1.34, "r²SCAN+rVV10": 1.38, "optB88-vdW": 1.37, "RPBE": 1.56, "range": "0.22 eV, 16% of their mean size (0.04 eV without RPBE)"}, "reaction_energy_eV": {"rev-vdW-DF2": 0.02, "r²SCAN+rVV10": 0.02, "optB88-vdW": 0.03, "RPBE": 0.07, "range": "0.05 eV, of values near zero (0.01 eV without RPBE)", "signs": "too near zero to tell"}, "rates": {"about": "By transition-state theory, at kT/h over the highest in free energy of the top and the two sides, with no tunnelling, diffusion or count of equivalent paths. Where two fragments meet, a constant is per site, and is to be multiplied by both coverages. The adsorbate's atoms vibrate harmonically on a rigid slab, with imaginary modes and those under 50 cm⁻¹ raised to that, which understates the entropy of what is loosely bound.", "°C": [200, 300, 400], "forward": {"rev-vdW-DF2_zero_point_change_to_the_top_eV": -0.07, "rev-vdW-DF2_prefactor_over_the_top_at_300_°C_per_s": "1.2e+12", "log10_rate_constant_per_s": {"rev-vdW-DF2": [-1.5, 0.9, 2.6], "r²SCAN+rVV10": [-1.9, 0.5, 2.3], "optB88-vdW": [-1.8, 0.7, 2.4], "RPBE": [-3.8, -1.0, 0.9], "range": [2.3, 1.9, 1.7], "range_without_RPBE": [0.4, 0.4, 0.3]}}, "backward": {"rev-vdW-DF2_zero_point_change_to_the_top_eV": 0.01, "rev-vdW-DF2_prefactor_over_the_top_at_300_°C_per_s": "1.8e+12", "log10_rate_constant_per_s": {"rev-vdW-DF2": [-1.9, 0.6, 2.3], "r²SCAN+rVV10": [-2.4, 0.2, 2.0], "optB88-vdW": [-2.1, 0.4, 2.2], "RPBE": [-3.7, -0.9, 1.1], "range": [1.8, 1.5, 1.2], "range_without_RPBE": [0.5, 0.4, 0.3]}}}, "in_rev-vdW-DF2": {"apart": {"HCOO*": "O to 1 Ir (×2)", "HCO*": "C to 1 Ir; O to 1 Ir", "O*": "O to 2 Ir"}, "along_the_path": {"before": {"eV_against_the_top_on_the_structures_mesh": -0.78, "parting_O1–C2_Å": 1.27, "bonded": "O to 1 Ir (×2)"}, "top": {"eV_against_the_top_on_the_structures_mesh": 0.0, "parting_O1–C2_Å": 1.88, "bonded": "O to 2 Ir; C to 1 Ir; O to 1 Ir"}, "after": {"eV_against_the_top_on_the_structures_mesh": -0.63, "parting_O1–C2_Å": 3.67, "bonded": "O to 2 Ir; C to 1 Ir; O to 1 Ir"}}, "at_the_top": {"bonds_to_the_slab_Å": {"O1–Ir(s)": [1.94, 2.09], "C2–Ir(s)": [2.04], "O4–Ir(s)": [2.15]}, "own_bonds_Å": {"C2–H3": 1.1, "C2–O4": 1.26}, "bader_charge_e": -0.88, "bader_charges_e": {"O1": -0.76, "C2": 0.8, "H3": 0.11, "O4": -1.04}, "work_function_eV": {"clean": 5.53, "with_it": 5.41}, "d_band_centre_of_the_bonded_atoms_when_clean_eV": -2.03, "largest_move_of_a_slab_atom_Å": 0.18, "wavenumbers_cm-1": "289i 160 231 339 361 416 494 602 869 1178 1367 2987", "structure_Å": "O1 0.00 0.00 1.44; C2 -1.78 -0.53 1.70; H3 -1.91 -0.16 2.73; O4 -1.96 -1.76 1.45; Ir(s) -1.46 0.73 0.13; Ir(s) 0.90 -1.05 0.09; Ir(s) -1.70 -1.87 -0.68"}}, "run_times": ["a search for a fragment's poses with the learned potential PET-MAD (76 atoms): 545 s on 16 vCPUs (Intel Xeon).", "a search for a step's saddles with the learned potential PET-MAD (76 atoms): 761 s on 16 vCPUs (Intel Xeon).", "rev-vdW-DF2 search for a saddle and its ends in our DFT code, with the learned potential PET-MAD choosing the steps (76 atoms): 838 s on 16 vCPUs (Intel Xeon).", "rev-vdW-DF2 relaxation of a slab in our DFT code (72 atoms): 37 s on 16 vCPUs (AMD EPYC).", "rev-vdW-DF2 single point on a slab in our DFT code, with a search for lower electronic states, 3 runs (72 to 76 atoms): 23 to 731 s each on 16 vCPUs (AMD EPYC, Intel Xeon).", "r²SCAN+rVV10 single point on a slab in our DFT code, with a search for lower electronic states, 2 runs (72 to 76 atoms): 120 to 153 s each on 16 vCPUs (AMD EPYC).", "optB88-vdW single point on a slab in our DFT code, with a search for lower electronic states, 2 runs (72 to 76 atoms): 48 to 79 s each on 16 vCPUs (AMD EPYC, Intel Xeon).", "RPBE single point on a slab in our DFT code, with a search for lower electronic states, 2 runs (72 to 76 atoms): 37 to 50 s each on 16 vCPUs (AMD EPYC).", "searches for saddles and their ends with a learned potential, and not DFT (76 atoms): 21 s on one shared H100.", "rev-vdW-DF2 force constants of an adsorbate by finite differences in our DFT code (76 atoms): 430 s on 16 vCPUs (AMD EPYC)."]}